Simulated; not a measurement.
{"formula": "Mn5Rh6Ge", "space_group": "Immm", "property": "magnetic ground state among collinear orders", "method": {"name": "r²SCAN", "program": "dft", "known_error": "On metals of V to Ni other than oxides and halides in our tests, it told rightly whether a magnet has a net moment or is an antiferromagnet in 82 of 96, made strong magnets' net moments 14% too large on average, and gave moments to 13 of 22 that have no magnetic order. Its competing phases and elements may have used any of our builds. Put on one zero, their energies agreed within 0.13 meV per atom in nine of ten, but about one magnetic run in fifty ended in another state."}, "notes": ["The moments are spins alone, and a site's is that within a sphere whose radius is about 0.4 of its atom's shortest bond.", "A label such as Mn1 counts that element's sites, in the structure's order.", "Plain r²SCAN's moments in the antiferromagnetic metals that we tested were about right where the measured ones are large, but 1 to 2 μB too high where those are about 2 μB or less. Plain r²SCAN also gives moments, small or large, to many metals that have no magnetic order.", "r²SCAN's large moments on Mn made several metals' volumes over 5% too large in our tests."], "caution": "Some of these results are doubtful; see the notes after them.", "structure": {"cell": {"a": 4.242, "b": 6.172, "c": 12.771}, "sites": [["Mn", "2a", 0, 0, 0], ["Mn", "4i", 0, 0, 0.3266], ["Mn", "4j", 0.5, 0, 0.1638], ["Rh", "4h", 0, 0.236, 0.5], ["Rh", "8l", 0, 0.2559, 0.1633], ["Ge", "2d", 0.5, 0, 0.5]], "relaxed_in": "r²SCAN", "starting_structure": "a calculated one from the Alexandria database"}, "values": {"magnetic_order": "antiferromagnetic", "kind_of_order_is_decided_in_this_method": true, "net_moment_μB_per_formula_unit": 0.0, "site_moments_μB": {"Mn1": [3.93, -3.93], "Mn2": [3.86, -3.86], "Mn3": [3.94, -3.94], "Rh1": [0.18, -0.18], "Rh2": [0.55, -0.55, 0.4, -0.4]}, "list_of_orders": [{"order": "the ground state's order (spins opposed in none of the Mn2–Mn3 pairs at 3.00 Å, half of the Mn1–Mn3 pairs at 3.02 Å and none of the Mn2–Mn3 pairs at 3.03 Å)", "energy_meV_per_magnetic_atom": -7.8}, {"order": "parallel spins", "energy_meV_per_magnetic_atom": 0}, {"order": "spins opposed in none of the Mn2–Mn3 pairs at 3.00 Å, none of the Mn1–Mn3 pairs at 3.02 Å and half of the Mn2–Mn3 pairs at 3.03 Å", "energy_meV_per_magnetic_atom": 5.3}, {"order": "spins opposed in all of the Mn2–Mn3 pairs at 3.00 Å, none of the Mn1–Mn3 pairs at 3.02 Å and half of the Mn2–Mn3 pairs at 3.03 Å", "energy_meV_per_magnetic_atom": 14.6}]}, "ground_state": {"method": "r²SCAN", "program": "dft", "energy_above_hull_meV_per_atom": 0}, "notes_on_the_results": {"notes": ["By their coarse meshes of k-points, the list's energies can be several meV off.", "Spins are opposed in half of the Mn1–Mn3 pairs at 2.98 Å and in none of the Mn2–Mn3 pairs at 3.09 Å. The spins form (001) layers 2.2 Å apart, three up and three down.", "This is the lowest state found from 23 collinear starts. The list's distances and energies, per Mn, are from rougher runs with fewer k-points, on the structure relaxed from parallel spins. With the two compared states relaxed and with the full k-points, this state lies 20 meV per Mn below parallel spins. The list leaves out further states, from +11.7 up.", "By our own fit to the orders' energies, the couplings compete. So a non-collinear order, which this search leaves out, may be lower.", "In its magnetic order, a distortion shifts atoms by up to 0.02 Å, which is averaged out in the structure that is given."]}}